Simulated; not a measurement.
{"formula": "CaMnTi(PO4)3", "space_group": "Cc", "property": "electric field gradients and quadrupole couplings", "method": {"name": "r²SCAN+U (U = 1.7 eV on Mn and 1.4 eV on Ti)", "program": "dft", "known_error": "In our tests on 74 crystals, none a known magnet or with a U, 83 quadrupole couplings lay typically 10% from the measured ones, but small ones can be far off, and in four salts with nearly degenerate d orbitals Fe's Mössbauer splittings were mostly 1.6 to 3 times too large."}, "notes": ["The gradients are for atoms at rest. Vzz is the tensor's principal value of largest size. A coupling is the size of eQVzz/h, for the isotope's tabulated quadrupole moment Q (Stone, IAEA, INDC(NDS)-0833, 2021). A site's number counts its element's sites in the structure's order.", "The gradients are those of the magnetic state, whose order, uneven filling of the orbitals or slight distortion can give a site a gradient or an asymmetry that the structure's symmetry forbids. Where it makes a site's atoms differ, the largest is given. An NQR line leaves out the hyperfine field of that order, which would split it.", "The remaining notes are on the crystal's structure and ground state.", "In our tests on oxides, the gap in r²SCAN with a U missed measured ones by 0.5 eV on average, and was about as often too wide as too narrow.", "r²SCAN+U can choose the wrong magnetic order, or give one to a crystal that really has none."], "caution": "Some of these results are doubtful; see the notes after them.", "values": {"sites": {"Ca": {"Vzz_1e21_V_per_m2": -5.19, "asymmetry": 0.23, "isotope": "43Ca", "quadrupole_coupling_size_MHz": 5.12, "highest_NQR_line_MHz": 1.09}, "Mn": {"Vzz_1e21_V_per_m2": -6.89, "asymmetry": 0.58, "Vzz_axis": "towards a neighbouring O", "isotope": "55Mn", "quadrupole_coupling_size_MHz": 55.0, "highest_NQR_line_MHz": 15.6}, "Ti": {"Vzz_1e21_V_per_m2": -0.82, "asymmetry": 0.52, "isotope": "49Ti", "quadrupole_coupling_size_MHz": 4.89, "highest_NQR_line_MHz": 1.02}, "P1": {"Vzz_1e21_V_per_m2": -2.44, "asymmetry": 0.34}, "P2": {"Vzz_1e21_V_per_m2": -2.23, "asymmetry": 0.88}, "P3": {"Vzz_1e21_V_per_m2": 1.43, "asymmetry": 0.71}, "O1": {"Vzz_1e21_V_per_m2": 9.26, "asymmetry": 0.43, "isotope": "17O", "quadrupole_coupling_size_MHz": 5.73, "highest_NQR_line_MHz": 1.66}, "O2": {"Vzz_1e21_V_per_m2": 8.84, "asymmetry": 0.29, "isotope": "17O", "quadrupole_coupling_size_MHz": 5.47, "highest_NQR_line_MHz": 1.62}, "O3": {"Vzz_1e21_V_per_m2": 10.3, "asymmetry": 0.57, "isotope": "17O", "quadrupole_coupling_size_MHz": 6.36, "highest_NQR_line_MHz": 1.81}, "O4": {"Vzz_1e21_V_per_m2": 8.89, "asymmetry": 0.38, "isotope": "17O", "quadrupole_coupling_size_MHz": 5.5, "highest_NQR_line_MHz": 1.61}, "O5": {"Vzz_1e21_V_per_m2": 11.2, "asymmetry": 0.25, "isotope": "17O", "quadrupole_coupling_size_MHz": 6.93, "highest_NQR_line_MHz": 2.05}, "O6": {"Vzz_1e21_V_per_m2": 9.66, "asymmetry": 0.07, "isotope": "17O", "quadrupole_coupling_size_MHz": 5.98, "highest_NQR_line_MHz": 1.79}, "O7": {"Vzz_1e21_V_per_m2": 10.6, "asymmetry": 0.31, "isotope": "17O", "quadrupole_coupling_size_MHz": 6.56, "highest_NQR_line_MHz": 1.93}, "O8": {"Vzz_1e21_V_per_m2": 9.71, "asymmetry": 0.15, "isotope": "17O", "quadrupole_coupling_size_MHz": 6.01, "highest_NQR_line_MHz": 1.8}, "O9": {"Vzz_1e21_V_per_m2": 9.5, "asymmetry": 0.44, "isotope": "17O", "quadrupole_coupling_size_MHz": 5.88, "highest_NQR_line_MHz": 1.7}, "O10": {"Vzz_1e21_V_per_m2": 9.86, "asymmetry": 0.1, "isotope": "17O", "quadrupole_coupling_size_MHz": 6.1, "highest_NQR_line_MHz": 1.83}, "O11": {"Vzz_1e21_V_per_m2": 9.48, "asymmetry": 0.44, "isotope": "17O", "quadrupole_coupling_size_MHz": 5.87, "highest_NQR_line_MHz": 1.7}, "O12": {"Vzz_1e21_V_per_m2": 9.94, "asymmetry": 0.57, "isotope": "17O", "quadrupole_coupling_size_MHz": 6.16, "highest_NQR_line_MHz": 1.75}}}, "structure": {"cell": {"a": 14.923, "b": 8.519, "c": 8.888, "beta": 125.41}, "sites": [["Ca", "4a", -0.002, 0.2456, 0.0003], ["Mn", "4a", 0.1442, 0.2452, 0.4345], ["Ti", "4a", 0.3532, 0.2516, 0.0531], ["P", "4a", 0.1022, 0.1023, 0.7462], ["P", "4a", 0.2464, 0.463, 0.2327], ["P", "4a", 0.3939, 0.1043, 0.745], ["O", "4a", 0.0101, 0.1835, 0.748], ["O", "4a", 0.0908, 0.1287, 0.5694], ["O", "4a", 0.0924, 0.0765, 0.2599], ["O", "4a", 0.1645, 0.3558, 0.2297], ["O", "4a", 0.1834, 0.4343, 0.5618], ["O", "4a", 0.2109, 0.1651, 0.9186], ["O", "4a", 0.2906, 0.1635, 0.5683], ["O", "4a", 0.3127, 0.4372, 0.9122], ["O", "4a", 0.3343, 0.3644, 0.2347], ["O", "4a", 0.3981, 0.1456, 0.9187], ["O", "4a", 0.4016, 0.0767, 0.2448], ["O", "4a", 0.4903, 0.1757, 0.7513]], "relaxed_in": "r²SCAN+U (U = 1.7 eV on Mn and 1.4 eV on Ti)", "starting_structure": "a calculated one from the Materials Project"}, "ground_state": {"method": "r²SCAN+U", "program": "dft", "energy_above_hull_meV_per_atom": 15, "magnetic_order": "ferromagnetic"}, "notes_on_the_results": {"notes": ["By Löwdin's projections, Mn's d orbitals hold 4.92 electrons, and dxy + dx²−y² − (dxz + dyz)/2 − dz² is −0.45, with z along the axis of Vzz. These counts move charge from anions to cations, so they compare only between sites with like neighbours, and to about 0.03 electron. A positive imbalance makes Vzz more positive, but uneven p orbitals, which aren't counted, often outweigh it.", "Where the asymmetry is near 1, Vzz's sign and axis say little.", "The remaining notes are on the crystal's structure and ground state.", "The gap depends on the magnetic order: on the k-points of the final runs in r²SCAN+U, an order with opposed spins at +4.4 meV per Mn has a gap about 0.4 eV wider than the given order's.", "The electrons with a U may settle in several states, and this is the lowest that a search found in this cell."]}, "run_times": {"this_property": ["r²SCAN+U single point with electric field gradients (36 atoms, 120 k-points, spin-polarised): 2.3 min on 16 vCPUs (AMD EPYC).", "r²SCAN+U single point (36 atoms, 120 k-points, spin-polarised): 2.3 min on 16 vCPUs (AMD EPYC).", "Together these used 73 vCPU-minutes."]}}